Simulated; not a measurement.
{"formula": "RhIrSi", "space_group": "F-43m", "property": "orbital make-up of the electronic states", "method": {"name": "r²SCAN, with Löwdin's projections of the states", "program": "our DFT code", "known_error": "In our tests on 61 crystals, our DFT code and VASP agreed within 0.05 eV on a centre and 1 point on a share nine times in ten, but another choice of orbitals often changes a share by 10 to 60% of itself, and typically moves a centre by 0.1 eV, or by 0.3 for an early metal's d and 0.7 for a metal's p."}, "notes": ["Our DFT code projects the states on free atoms' orbitals, made orthogonal by Löwdin's method, and our own script averages over energy, so counts and shares are approximate.", "A shell's centre is the mean energy of the middle 80% of its filled states, over all its element's atoms, and its marks are the means around their 10% and 90% points. Its count includes its share of the bonds, so a formally empty shell has one too.", "Energies are from the Fermi level, and states are counted down to −12 eV, or −17 for Si 3p. A shell may have gaps between its marks, so its centre is a mean and needn't be a level. Weight in a distant band can pull a mark far out, and the centre too.", "Densities of states are of both spins, and are converged to about 5%, except beside narrow peaks and in dips. Those at the Fermi level are averaged over about 0.1 eV, so beside a steep edge they take in its tail.", "The rest of the states lies in shells that aren't named, such as most elements' outer s, or in no orbital, as between the atoms. Most metals' empty p shells aren't projected on, so their neighbours' counts and shares take in part of that weight.", "These states are calculated without spin–orbit coupling, which would split Ir 5d."], "values": {"filled_shells": {"Rh 4d": {"electrons_per_atom": 8.4, "centre_eV": -2.6, "lower_mark_eV": -5.3, "upper_mark_eV": -0.6}, "Ir 5d": {"electrons_per_atom": 8.1, "centre_eV": -2.84, "lower_mark_eV": -5.5, "upper_mark_eV": -0.6}, "Si 3p": {"electrons_per_atom": 2.7, "centre_eV": -4.6, "lower_mark_eV": -6.3, "upper_mark_eV": -1.9}}, "states_at_the_fermi_level_per_eV_per_atom": 0.75, "mean_states_per_eV_per_atom_in_ranges_from_the_fermi_level": {"−1.5 to 0 eV": 1.13, "−0.3 to 0 eV": 1.02, "0 to 0.3 eV": 0.52, "0 to 1.5 eV": 0.33}, "shares_at_the_fermi_level_percent": {"Ir 5d": 41, "Rh 4d": 36, "Si 3p": 8, "the rest": 15}, "states_at_the_fermi_level_per_eV_per_atom_of_its_element": {"Rh 4d": 0.82, "Ir 5d": 0.92, "Si 3p": 0.18}}, "structure": {"cell": {"a": 5.592}, "sites": [["Rh", "4a", 0, 0, 0], ["Ir", "4b", 0.5, 0.5, 0.5], ["Si", "4c", 0.25, 0.25, 0.25]], "relaxed_in": "r²SCAN", "starting_structure": "a calculated one from the Alexandria database"}, "ground_state": {"method": "r²SCAN", "program": "our DFT code", "energy_above_hull_meV_per_atom": 30, "magnetic_order": "none"}, "notes_on_the_results": {"notes": ["Within 1.5 eV of the Fermi level the density of states, per eV and atom and averaged over about 0.1 eV, is highest (1.75) at the lower end of that range. Within 1.5 eV of the Fermi level it is lowest (0.18) at the upper end of that range."]}, "run_times": {"this_property": ["Our DFT code, r²SCAN single point with density of states (3 atoms, 11×11×11 k-mesh, 20×20×20 k-mesh for the density of states): 11 s on 4 vCPUs (AMD EPYC)."]}}